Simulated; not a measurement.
{"formula": "Sr2CoMoO6", "space_group": "P-1", "property": "surface energy and band edges", "of": {"face": "(0 1 0)", "termination": "half a plane of Co, with O at 0.95 Å, Sr at 1.16 Å, 2 O at 1.33 Å, Mo at 2.29 Å, 2 O at 3.26 Å, Sr at 3.42 Å, O at 3.64 Å, Co at 4.58 Å, O at 5.53 Å, Sr at 5.74 Å and O at 5.87 Å beneath it as cut"}, "method": {"name": "r²SCAN+U (U = 2.3 eV on Co and 2.7 eV on Mo) on a slab", "program": "dft"}, "notes": ["The cut leaves half of one plane on each side, and a face that ends in a whole plane can have very different values.", "The cut breaks 22.2 Sr–O (2.53 to 3.02 Å) and 11.1 Co–O (2.07 to 2.08 Å) bonds per nm², for the two new faces together.", "In the slab's middle, the orbitals that have a U started from the crystal's own filling. Near its faces they went on from a thinner slab's, which had started from that too. The free atoms were slightly shaken. The outer ions' other fillings weren't searched, and one may lie lower.", "The slab is bare and stoichiometric. A learned potential (PET-OMat) chose its cut and starting positions, from which r²SCAN+U relaxed it, with its middle held.", "The remaining notes are on the crystal's structure and ground state.", "In our tests on oxides, the gap in r²SCAN with a U missed measured ones by 0.5 eV on average, and was about as often too wide as too narrow.", "r²SCAN+U can choose the wrong magnetic order, or give one to a crystal that really has none.", "With a U, an order of the d orbitals can distort a crystal far more than it really does."], "caution": "Some of these results are doubtful; see the notes after them.", "values": {"surface_energy_J_per_m2": null, "ionisation_energy_eV": null, "electron_affinity_eV": null}, "structure": {"cell": {"a": 5.573, "b": 5.582, "c": 5.591, "alpha": 119.51, "beta": 119.88, "gamma": 90.26}, "sites": [["Sr", "2i", 0.2522, 0.747, 0.4996], ["Co", "1a", 0, 0, 0], ["Mo", "1e", 0.5, 0.5, 0], ["O", "2i", 0.2219, 0.7017, 0.9925], ["O", "2i", 0.2752, 0.2067, 0.9616], ["O", "2i", 0.2832, 0.2809, 0.5206]], "relaxed_in": "r²SCAN+U (U = 2.3 eV on Co and 2.7 eV on Mo)", "starting_structure": "a calculated one from the Materials Project", "slab": {"atoms": 120, "thickness_A": 27.5, "surface_cell": {"a": 5.59, "b": 9.66, "gamma": 89.8}}}, "ground_state": {"method": "r²SCAN+U", "program": "dft", "energy_above_hull_meV_per_atom": 0, "magnetic_order": "antiferromagnetic"}, "notes_on_the_results": {"notes": ["The slab, or the cell that it's set against, may not have kept the crystal's state of spins and orbitals. So its figures are unreliable, and none is given as a value.", "The remaining notes are on the crystal's structure and ground state.", "The crystal's relaxation began in space group I4/m with 10 atoms in the primitive cell, and didn't keep that symmetry."], "on_the_method": {"known_error": "None applies, since it gives no value."}}, "run_times": {"this_property": ["The learned potential PET-OMat, first guess at the structure, which DFT may not use (20 atoms): 15 s on 4 vCPUs (AMD EPYC).", "The learned potential PET-OMat, screening and relaxations of candidate slabs, 3 runs (at most 96 atoms): from 94 s (1 face) to 5.3 min (12 faces) on 16 vCPUs, summing to 8.9 min.", "r²SCAN+U relaxation in a fixed cell, 9 runs (spin-polarised): from 32 s (20 atoms, 72 k-points, 5 steps) to 42 min (120 atoms, 6 k-points, cell with vacuum, 15 steps) on 16 vCPUs, summing to 93 min.", "r²SCAN+U single point, 10 runs (spin-polarised): from 15 s (20 atoms, 72 k-points) to 15 min (100 atoms, 12 k-points, cell with vacuum) on 16 vCPUs, summing to 41 min.", "r²SCAN+U single point with band energies, 4 runs (spin-polarised): from 11 s (20 atoms, 32 k-points, bands at 1 k-point) to 23 min (100 atoms, 12 k-points, bands at 22 k-points, cell with vacuum) on 16 vCPUs (Intel Xeon), summing to 62 min.", "HSE06 single point (20 atoms, 32 k-points, spin-polarised): 67 s on 16 vCPUs (AMD EPYC).", "HSE06 single point, unfinished (60 atoms, 6 k-points, spin-polarised, cell with vacuum): 20 h on 16 vCPUs (Intel Xeon).", "Together these used 375 vCPU-hours.", "These runs were for 3 cuts of its faces together."]}}